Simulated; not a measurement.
{"formula": "Zr4InBi2", "space_group": "I-42d", "property": "Bader charges", "method": {"name": "r²SCAN, with Bader's analysis of the density", "program": "our DFT code", "known_error": "In our tests on over 100 crystals, our DFT code's and VASP's mean charges of an element differed by 0.01 e in the median, and by about 0.3 e at most, in perchlorates, where our DFT code's match a calculation with all the electrons."}, "notes": ["A Bader charge is not an oxidation state: in a salt it's usually smaller, and in an alloy it also counts how the atoms share the space.", "Our own script averages the atoms' charges, and gives any maximum of the density on a bond between two like atoms of a non-metal or metalloid to those atoms.", "Electrons between the atoms, as in an electride, count as an atom's unless the density has a maximum there.", "The values leave out spin–orbit coupling."], "values": {"mean_charges_e": {"Zr": 1.08, "In": -1.41, "Bi": -1.45}, "mean_basin_volumes_Å3": {"Zr": 18.4, "In": 29.6, "Bi": 32.7}}, "structure": {"cell": {"a": 8.753, "c": 8.805}, "sites": [["Zr", "16e", 0.0762, 0.1756, 0.2956], ["In", "4a", 0, 0, 0], ["Bi", "8d", 0.3765, 0.25, 0.125]], "relaxed_in": "r²SCAN", "starting_structure": "a calculated one from the Alexandria database"}, "ground_state": {"method": "r²SCAN", "program": "our DFT code", "energy_above_hull_meV_per_atom": 80, "magnetic_order": "none"}, "run_times": {"this_property": ["Our DFT code, r²SCAN single point with Bader charges (14 atoms, 256 k-points): 1.9 min on 4 vCPUs (Intel Xeon)."]}}